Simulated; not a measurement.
{"formula": "W3MoTe4Se4", "space_group": "P3m1", "property": "refractive index and optical absorption", "method": {"name": "r²SCAN with spin–orbit coupling, by independent particles, with the shift that would give HSE06's gap without the coupling, and without excitons, local fields or phonons", "program": "dft", "known_error": "In our tests it missed 15 measured gaps of compounds of Tl, Pb or Bi by 0.4 eV on average, mostly too low, and eight refractive indices were 4% too high."}, "notes": ["Each transition is smeared by 0.1 eV, which limits how well an onset is placed.", "The remaining notes are on the crystal's structure and ground state.", "The ground state's two gaps alone don't show whether spin–orbit coupling has inverted the bands.", "With spin–orbit coupling a gap in r²SCAN+rVV10 is usually too narrow, unless the bands are inverted, so it needn't be nearer the real one than the gap without."], "caution": "Some of these results are doubtful; see the notes after them.", "structure": {"cell": {"a": 3.415, "c": 27.37}, "sites": [["W", "1a", 0, 0, 0], ["W", "1a", 0, 0, 0.4854], ["W", "1b", "1/3", "2/3", 0.7357], ["Mo", "1b", "1/3", "2/3", 0.2493], ["Te", "1a", 0, 0, 0.6681], ["Te", "1a", 0, 0, 0.8033], ["Te", "1b", "1/3", "2/3", 0.0676], ["Te", "1b", "1/3", "2/3", 0.9324], ["Se", "1a", 0, 0, 0.19], ["Se", "1a", 0, 0, 0.3086], ["Se", "1b", "1/3", "2/3", 0.426], ["Se", "1b", "1/3", "2/3", 0.5449]], "relaxed_in": "r²SCAN+rVV10", "starting_structure": "a calculated one from the Alexandria database"}, "values": {"refractive_index_at_long_wavelengths": 3.77, "electronic_permittivity": 14.2, "refractive_index_at_589_nm": 4.26, "refractive_index_at_589_nm_by_polarisation": {"across c": 4.56, "along c": 3.64}, "birefringence_at_long_wavelengths": 0.789, "birefringence_at_589_nm": 0.913, "abbe_number": null, "onset_of_direct_absorption_at_1_per_μm_eV": 1.28, "onset_above_band_gap_eV": 0.88, "onset_of_direct_absorption_at_10_per_μm_eV": 1.65, "direct_absorption_at_589_nm_per_μm": 19, "efficiency_of_an_ideal_solar_cell_0.5_μm_thick_by_direct_absorption_percent": 5.1}, "ground_state": {"method": "r²SCAN+rVV10", "program": "dft", "energy_above_hull_meV_per_atom": 61, "magnetic_order": "none"}, "notes_on_the_results": {"notes": ["Every transition is moved up by 0.24 eV, which without the coupling would make the least direct gap 0.58 eV, as in HSE06. The coupling narrows r²SCAN's least direct gap by 0.18 eV, to 0.15 eV, which the shift makes 0.40 eV. It narrows r²SCAN's band gap by 0.18 eV, and the same change turns the 0.58 eV in HSE06 into 0.40 eV.", "Direct absorption that is under 1 per μm, but can still matter in a thick piece, begins at the least direct gap of 0.40 eV.", "Some polarisation reaches 1 per μm at 1.26 eV, and at 1.46 eV all of them do, a spread of 0.20 eV. By axis, it is first reached at 1.26 eV across c and 1.46 eV along c.", "Up to 7 eV, the mean ε₂, smoothed by 0.1 eV, has peaks of 16 at 2.8 eV and 15 at 4.8 eV.", "Light of 589 nm lies above the direct gap, so the index there is the real part of a complex one, which we haven't tested and which can change fast with the wavelength. The mean index rises by 0.1298 from 656 to 486 nm, for an Abbe number of 25.2, which doesn't count, since the crystal absorbs at or near those wavelengths.", "Sunlight (AM1.5G) offers 67.0 mA/cm² above the band gap of 0.40 eV, of which a film 500 nm thick on a mirror, with no reflection at its front, absorbs 39.2. With only the radiative loss of a perfect absorber with that gap, a film's efficiency would be 5.1%. That is as uncertain as the absorption near the edge.", "Without the coupling, by the same functional and shift, absorption would reach 1 per μm at 1.45 eV, which is 0.87 eV above its band gap of 0.58 eV; the spread between polarisations would be 0.32 eV; at 589 nm the absorption would be 22 per μm and the index 4.40; a film's efficiency would be 9.0%.", "Local fields would lower the index and the absorption most for light polarised perpendicular to its layers. In our tests on four layered semiconductors, that index less the one within the layers was 0.2 to 0.6 too high, so a large birefringence may be half the real one, and a small one many times too small or of the wrong sign. The shift exceeds the unshifted direct gap with the coupling, so the strength of the absorption near the edge is uncertain. The coupling could be strong enough here to have inverted the bands, which this crystal's symmetry wouldn't show. If it has, this isn't an ordinary insulator's spectrum.", "The onsets share the error of HSE06's gap. In our tests on 27 semiconductors to which it gave under 1 eV, HSE06 missed the measured gap by 0.2 eV on average.", "The remaining notes are on the crystal's structure and ground state.", "In r²SCAN+rVV10, a gap as narrow as this crystal's is often half the real one, or less."]}, "run_times": {"this_property": ["r²SCAN single point, 2 runs (12 atoms): 11 s (49 k-points) and 19 s (144 k-points) on 4 vCPUs (Intel Xeon).", "r²SCAN single point with band energies (12 atoms, 144 k-points, bands at 65 k-points): 20 s on 16 vCPUs (Intel Xeon).", "r²SCAN single point with band energies (12 atoms, 144 k-points, bands at 23 k-points): 30 s on 4 vCPUs (Intel Xeon).", "HSE06 single point with band energies (12 atoms, 64 k-points, bands at 5 k-points): 59 s on 16 vCPUs (Intel Xeon).", "HSE06 single point (12 atoms, 64 k-points): 36 s on 16 vCPUs (Intel Xeon).", "r²SCAN+SOC single point with band energies (12 atoms, 64 k-points, with a search for the band edges over many further k-points): 8 s on 16 vCPUs (AMD EPYC).", "r²SCAN+SOC ground state and band symmetries (12 atoms, 128 k-points): 55 s on 16 vCPUs (AMD EPYC).", "r²SCAN+SOC single point with independent-particle optics (12 atoms, 144 k-points, 3,888-point k-mesh for the optics, 328 bands): 27 min on 16 vCPUs (Intel Xeon).", "r²SCAN single point with independent-particle optics (12 atoms, 144 k-points, 3,888-point k-mesh for the optics, 164 bands): 4.8 min on 16 vCPUs (Intel Xeon).", "r²SCAN single point with independent-particle optics (12 atoms, 144 k-points, 164 bands, k·p interpolation between the k-points): 4.9 min on 4 vCPUs (Intel Xeon).", "Together these used 9.6 vCPU-hours."]}}